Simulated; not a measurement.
{"formula": "AlAs", "space_group": "F-43m", "property": "barrier to an ion's migration", "of": {"ion": "Al", "charge": 3, "mechanism": "interstitial", "path": "the easiest"}, "method": {"name": "r²SCAN in a supercell, on paths from nudged elastic bands in the learned potential PET-MAD", "program": "The DFT code, with UPET 0.3.1 and ASE 3.30 for the paths", "known_error": "For insulators' own interstitials we have compared only four barriers with measurements, and plain r²SCAN was 0.2 to 0.4 eV too low for F in three fluorites, and 0.06 for Ag in AgBr; the highest of those barriers is about 1.0 eV."}, "notes": ["The barrier is the least energy, above the lowest form of one isolated interstitial, at which the hops that were found join into an endless path. The energy to make the interstitial, its binding to other defects, and zero-point motion are left out.", "The supercell has 54 atoms and repeats every 12.0 Å, with the crystal's lattice held. The interstitial is made by adding Al³⁺, against a uniform background charge, so no polaron goes with it. A real interstitial may take a lower charge than that.", "The potential's own values and the hops' lengths come from structures that the learned potential PET-MAD relaxed and DFT didn't. The potential was trained on r²SCAN, and has no notion of charge.", "Within one search, any second potential only recalculates the energies, with no atom moved, and its figures aren't given here.", "The search follows a limited number of forms and hops, and can miss a lower path.", "Fixed settings of the search for hops, unless a run says otherwise: BFGS relaxes the defect's forms to 0.015 eV/Å or for 150 steps, whichever comes first. A band starts with 5 to 9 images between its ends, and has springs of 1 eV/Å² and the improved tangent. FIRE moves it to 0.3 eV/Å or for 25 steps, and then, with its top image climbing and looser limits for the others, to 0.04 eV/Å or for 80 steps. A band that passes a resting place is split there. A top image that hasn't settled is then moved on its own, by BFGS. A hop is given up if its ends relax to other places, if over 0.12 eV/Å is left on its top image, or if an atom jumps over 2.2 Å between images. In a larger cell BFGS relaxes each form and saddle to 0.01 eV/Å or for 110 steps, with a saddle kept from moving along its band. Any band still running 120 minutes into the search is stopped, and so is any relaxation at 180 minutes.", "Fixed settings of DFT's correction of a hop: it takes up to 10 quasi-Newton steps, which start from the potential's force constants and move no atom over 0.2 Å. They end once the next is predicted to change the energy by under 0.02 eV, or 0.06 after the last that is allowed, and that change is added. A saddle whose first forces reach 0.15 eV/Å (rms) is also tested by a step off it.", "The remaining notes are on the crystal's structure and ground state.", "The gap in r²SCAN is typically 20 to 30% too narrow, by our tests."], "caution": "Some of these results are doubtful; see the notes after them.", "structure": {"cell": {"a": 5.678}, "sites": [["Al", "4a", 0, 0, 0], ["As", "4c", 0.25, 0.25, 0.25]], "relaxed_in": "r²SCAN", "starting_structure": "a measured one from the Crystallography Open Database"}, "values": {"barrier_eV": 1.09, "path_crosses_the_crystal": "in all three directions", "hops_calculated_in_DFT": [{"between": "form A and form B", "length_Å": 2.45, "direction": "along ⟨111⟩", "saddle_above_the_lowest_form_eV": 1.09}, {"between": "form B and form B", "atoms_move_by_Å": [2.46, 2.45], "saddle_above_the_lowest_form_eV": 1.67}], "energy_above_the_lowest_form_eV": {"form A": 0.0, "form B": 0.74}, "neighbours_of_the_moving_ion": {"at_the_limiting_saddle": "3 As at 2.43 Å and 3 Al at 2.63 Å", "nearest_other_atom_there": "Al at 3.45 Å", "nearest_As_there_had_they_not_moved": "2.40 Å"}, "by_the_learned_potential_alone": {"barrier_without_size_correction_eV": null, "energies_along_the_limiting_hop_without_size_correction_eV": [0.0, 0.2, 0.69, 0.9, 0.59, 0.16, 0.07], "limiting_hop_bows_by_Å": 0.0}}, "ground_state": {"method": "r²SCAN", "program": "dft", "energy_above_hull_meV_per_atom": 0, "magnetic_order": "none"}, "notes_on_the_results": {"notes": ["As the potential relaxes it in this supercell, without DFT, the interstitial can rest in several forms. Form A is at (0.00, 0.00, 0.50), with 4 As at 2.48 Å and 6 Al at 2.96 Å. Form B, which is 0.07 eV higher, is at (0.25, 0.25, 0.75), with 4 Al at 2.62 Å and 6 As at 2.86 Å.", "The barrier isn't corrected for the strain between the defect and its periodic copies, which is often worth 0.1 eV. The potential's correction, from a cell of 324 atoms (20.9 Å), wasn't applied, since the potential is too far from r²SCAN here.", "On the potential's interstitial and saddle, r²SCAN found forces of 0.25 eV/Å (rms). Relaxing them in r²SCAN moved atoms by up to 0.33 Å. That took 1 step for the interstitial and 2 steps for the saddle.", "The potential's own barrier has no value, since the interstitial's forms shift against each other by 0.18 eV between supercells of 54 and 324 atoms. Taken as they stand, its energies give 0.90 eV in this supercell."]}, "run_times": {"this_property": ["The learned potential PET-MAD, relaxations and nudged elastic bands for an interstitial's hops (55 atoms, at least 2 paths, minima and saddles relaxed again with 325 atoms): 1.7 min on 16 vCPUs (AMD EPYC).", "The learned potential PET-MAD, finite-difference Hessian to precondition DFT's steps, 4 runs (55 atoms): 49 to 61 s each on 4 vCPUs (AMD EPYC), summing to 3.8 min.", "r²SCAN single point, 13 runs (55 atoms, 1 k-point, charged cell): 17 to 54 s each on 4 vCPUs, summing to 6.0 min.", "Together these used 66 vCPU-minutes."]}}